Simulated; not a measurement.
{"formula": "Sc5Co4Ir", "space_group": "P4/mmm", "property": "electric field gradients and quadrupole couplings", "method": {"name": "r²SCAN", "program": "dft", "known_error": "These runs use the DFT code's usual PAW data, as the ground state did."}, "notes": ["The gradients are for atoms at rest. Vzz is the tensor's principal value of largest size. A coupling is the size of eQVzz/h, for the isotope's tabulated quadrupole moment Q (Stone, IAEA, INDC(NDS)-0833, 2021). A site's number counts its element's sites in the structure's order.", "Spin–orbit coupling is left out, which can move the gradients at and beside Ir. In our tests it moved some heavy elements' by next to nothing, and Bi's in Bi₂Se₃ by over half.", "The gradients are those of the magnetic state, whose order, uneven filling of the orbitals or slight distortion can give a site a gradient or an asymmetry that the structure's symmetry forbids. Where it makes a site's atoms differ, the largest is given. An NQR line leaves out the hyperfine field of that order, which would split it.", "The remaining notes are on the crystal's structure and ground state.", "r²SCAN puts the magnetic metals Cr, Fe and Co too low in energy beside many of their compounds, so one that has been made can seem unstable, most of all where that element is among its competing phases.", "r²SCAN can give a metal moments that are too large, or that the real one lacks, and can choose the wrong order."], "caution": "Some of these results are doubtful; see the notes after them.", "structure": {"cell": {"a": 3.171, "c": 15.606}, "sites": [["Sc", "1a", 0, 0, 0], ["Sc", "2g", 0, 0, 0.1978], ["Sc", "2g", 0, 0, 0.3957], ["Co", "2h", 0.5, 0.5, 0.0987], ["Co", "2h", 0.5, 0.5, 0.2963], ["Ir", "1d", 0.5, 0.5, 0.5]], "relaxed_in": "r²SCAN", "starting_structure": "a calculated one from the Alexandria database"}, "values": {"sites": {"Sc1": {"Vzz_1e21_V_per_m2": 1.46, "asymmetry": 0.0, "isotope": "45Sc", "quadrupole_coupling_size_MHz": 7.78, "highest_NQR_line_MHz": 1.67}, "Sc2": {"Vzz_1e21_V_per_m2": 1.28, "asymmetry": 0.0, "isotope": "45Sc", "quadrupole_coupling_size_MHz": 6.78, "highest_NQR_line_MHz": 1.45}, "Sc3": {"Vzz_1e21_V_per_m2": 0.39, "asymmetry": 0.0, "isotope": "45Sc", "quadrupole_coupling_size_MHz": 2.07, "highest_NQR_line_MHz": 0.443}, "Co1": {"Vzz_1e21_V_per_m2": -1.27, "asymmetry": 0.0, "isotope": "59Co", "quadrupole_coupling_size_MHz": 12.9, "highest_NQR_line_MHz": 2.76}, "Co2": {"Vzz_1e21_V_per_m2": -0.38, "asymmetry": 0.0, "isotope": "59Co", "quadrupole_coupling_size_MHz": 3.91, "highest_NQR_line_MHz": 0.837}, "Ir": {"Vzz_1e21_V_per_m2": -5.38, "asymmetry": 0.0, "Vzz_axis": "along c", "isotope": "191Ir", "quadrupole_coupling_size_MHz": 106, "highest_NQR_line_MHz": 53.0}}}, "ground_state": {"method": "r²SCAN", "program": "dft", "energy_above_hull_meV_per_atom": 15, "magnetic_order": "antiferromagnetic"}, "notes_on_the_results": {"notes": ["At Ir, a coarser mesh of k-points changes the gradient by 8%.", "By Löwdin's projections in the DFT code, Ir's d orbitals hold 8.11 electrons, and dxy + dx²−y² − (dxz + dyz)/2 − dz² is −0.03, with z along the axis of Vzz. These counts move charge from anions to cations, so they compare only between sites with like neighbours, and to about 0.03 electron. A positive imbalance makes Vzz more positive, but uneven p orbitals, which aren't counted, often outweigh it.", "The gradient at Ir is less sure than the known error says.", "At Sc1, Sc2, Sc3, Co1 and Co2, a coarser mesh of k-points may change the gradient by up to a quarter, or by 0.04 × 10²¹ V/m² where it is small.", "The remaining notes are on the crystal's structure and ground state.", "Against the structure on which the magnetic orders were first compared, the lowest one's relaxation strains the crystal by up to 1.6%."]}, "run_times": {"this_property": ["r²SCAN single point with electric field gradients (20 atoms, 578 k-points, spin-polarised): 3.7 min on 16 vCPUs (Intel Xeon).", "r²SCAN single point with electric field gradients on a coarser k-mesh as a check (20 atoms, 288 k-points, spin-polarised): 6.5 min on 4 vCPUs (Intel Xeon).", "r²SCAN single point (20 atoms, 288 k-points, spin-polarised): 96 s on 16 vCPUs (AMD EPYC).", "Together these used 1.8 vCPU-hours."]}}